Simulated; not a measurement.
{"property": "core-level binding energies and their shifts (XPS)", "surface": "bare α-Al₂O₃(0001)", "species": "The face's own top atoms, with nothing added.", "structure_from": "r²SCAN+rVV10 in our DFT code relaxed it.", "series": ["Core levels of bare oxides, changing the oxide", "Core levels of bare Al₂O₃, changing its form and face", "Core levels of α-Al₂O₃(0001), changing how the surface is ended"], "slab": "The slab was cut from the bulk crystal, with 4 Al–O₃–Al layers, of which the lowest is held. Its back is bare and relaxed. Here its cell has 56 Al and 84 O in all, on 1.37 nm².", "definition": "A binding energy is the energy that takes one electron out of that atom's core shell, with the other electrons relaxed and the nuclei held, as in the main line of an X-ray photoelectron spectrum (XPS). It counts from the clean face's vacuum level, with the substrate's own lines held where they are on the clean face, as spectra are aligned in practice. A measured spectrum counts from the sample's Fermi level, and so lies several eV lower, so it's the distances between the lines here, the substrate's included, that compare with one. A shift is this line less the other, so that a positive one is a higher binding energy. Its initial-state part is the change in the depth of the shell's Kohn–Sham level without a hole, and its final-state part is the rest, which is negative where the hole is better screened. Satellites, multiplets and vibrations are left out.", "method": "Plane-wave PAW DFT in VASP 6.6.1, in r²SCAN, HSE06 and PBEsol, all on that one structure, with a cutoff of 450 eV, real-space projectors, Gaussian smearing of 0.05 eV, the Γ point, and the Coulomb kernel cut off across the vacuum. The PAW files are Al_GW and O. Each energy is the difference of two self-consistent total energies, with and without the hole (ΔSCF). The hole is spherical and has no spin, and the rest of the core is frozen. The runs have no spin. The electron leaves the slab. Our own classical correction turns the thin slab, with a hole in every cell, into a thick solid with one hole. It treats the hole as a charge in a layered dielectric (after Komsa and Pasquarello, Phys. Rev. Lett. 110, 095505, 2013), whose permittivity is the slab's own answer to a field in r²SCAN. With a hole the bands' fillings are held, with few or no empty bands, so VASP's warnings of too few bands and of their order are expected. The energy is minimised until a step gains under 3 meV, or for at most 16 steps (twice, if those still gain over 30), in PBEsol from the ground state's orbitals, and then in each other functional from the last one's. That aims at the state which grows out of the ground state, though where the hole pulls an empty level down, electrons can drift into it. Charges are Bader's, from critic2, and count the hole's own. They're only a rough guide to a shift, since a hole makes its atom's basin swell, and the border between two atoms of one element moves easily. A bond here is a distance within about 0.4 Å of the sum of two covalent radii.", "scale": "The calculation gives only differences, so each functional is made to match one measured line of each element, which no shift depends on: Al 2p3/2 at 72.7 eV from the Fermi level in aluminium (as given by Preobrajenski et al., 2021), with HSE06 made to match r²SCAN on AlCl3 gas instead; O 1s at 539.9 eV in H2O gas (as given by Ozaki et al., 2016). ", "known_errors": "Our lab check was on OH, water and small molecules on oxides, half of them on TiO₂. r²SCAN missed 14 measured shifts between two lines of one element in one sample by 0.30 eV on average, or 11% of their mean size (HSE06 by 0.31 eV and PBEsol by 0.29 eV), and by 1.1 at most, and had the right sign in 14 of the 14 of 0.2 eV or more. It missed 4 distances between lines of unlike elements by 0.34 eV on average, or 0.16% (HSE06 by 0.26 eV and PBEsol by 0.53 eV), and by 0.5 at most. That met our own marks. The scale of Al is set in a metallic crystal, and carries over to other materials less well. On such scales r²SCAN's binding energies of gases were off from measurements by -0.1 to +0.1 eV for Sn, -1.2 to -0.3 eV for Ti, -1.1 to -0.3 eV for Cr, +0.3 to +0.4 eV for Fe and +0.2 to +0.9 eV for Co (at most 0.3%), and no other element was tested. A distance between such a line and another element's has that error too, and shifts between like compounds should be surer. On the molecules by which we chose the PAW files, r²SCAN's shifts differed on average from those of all-electron PySCF, whose whole core relaxes, by 0.15 eV for Al (6%; 6 molecules; 0.09 eV in the final-state part alone) and 0.03 eV for O (2%; 8 molecules; 0.05 eV in the final-state part alone). In tests on a few insulators and semiconductors, a line moved by 0.03 eV on average and 0.16 at most with the holes twice as far apart, at the same coverage (21 holes, in PBEsol); by 0.03 eV on average and 0.10 at most with a thicker slab (9 holes, in PBEsol); by 0.01 eV on average and 0.08 at most with a finer k-mesh (15 holes, in PBEsol); by 0.03 eV on average and 0.13 at most with a cutoff of 600 eV and exact projectors (9 holes, in r²SCAN). Between our thin slabs of one compound, the distance of the substrate's own lines from each other varies by up to about 0.4 eV (0.7 in SrTiO₃). A line also depends on its structure: bonds 0.02 Å shorter moved one molecule's Hf 4f by 0.22 eV.", "substrate": {"about": "Its own lines are of a hole on one atom near the clean slab's middle, which is only 3 Å under its outermost atoms, moved by their initial-state shifts to the mean of that element's atoms there.", "binding_energy_eV": {"Al 2p3/2": {"r²SCAN": 78.69, "HSE06": 78.57, "PBEsol": 78.47}, "O 1s": {"r²SCAN": 535.34, "HSE06": 535.24, "PBEsol": 535.46}}, "electronic_permittivity_in_the_slab's_middle_in_r²SCAN": 3.2}, "lines": [{"line": "Al 2p3/2", "atom": "Al1", "which_is": "Al bonded to 3 O", "atoms_like_it_with_itself": 7, "bond_lengths_ang": {"O": [1.69, 1.69, 1.69]}, "height_over_the_clean_face's_outermost_heavy_atom_ang": 0.0, "binding_energy_eV": {"r²SCAN": 79.04, "HSE06": 79.0, "PBEsol": 78.91}, "shifts": [{"from": "the substrate's own line", "eV": {"r²SCAN": 0.35, "HSE06": 0.43, "PBEsol": 0.44}, "initial-state_part_in_r²SCAN_eV": -0.15, "final-state_part_in_r²SCAN_eV": 0.5}], "in_r²SCAN": {"bader_charge_without_and_with_the_hole_e": [2.45, 2.88], "correction_for_the_hole's_images_already_included_eV": 2.1}}, {"line": "O 1s", "atom": "O2", "which_is": "O bonded to 3 Al", "atoms_like_it_with_itself": 21, "bond_lengths_ang": {"Al": [1.69, 1.8, 1.89]}, "height_over_the_clean_face's_outermost_heavy_atom_ang": -0.1, "binding_energy_eV": {"r²SCAN": 535.48, "HSE06": 535.4, "PBEsol": 535.6}, "shifts": [{"from": "the substrate's own line", "eV": {"r²SCAN": 0.14, "HSE06": 0.16, "PBEsol": 0.14}, "initial-state_part_in_r²SCAN_eV": -0.33, "final-state_part_in_r²SCAN_eV": 0.47}], "in_r²SCAN": {"bader_charge_without_and_with_the_hole_e": [-1.64, -0.92], "correction_for_the_hole's_images_already_included_eV": 2.1}}, {"line": "Al 2p3/2", "atom": "Al3", "which_is": "Al bonded to 6 O", "atoms_like_it_with_itself": 7, "bond_lengths_ang": {"O": [1.8, 1.8, 1.8, 1.96, 1.96, 1.96]}, "height_over_the_clean_face's_outermost_heavy_atom_ang": -1.0, "binding_energy_eV": {"r²SCAN": 78.19, "HSE06": 78.06, "PBEsol": 78.01}, "shifts": [{"from": "the substrate's own line", "eV": {"r²SCAN": -0.51, "HSE06": -0.52, "PBEsol": -0.47}, "initial-state_part_in_r²SCAN_eV": -0.68, "final-state_part_in_r²SCAN_eV": 0.17}], "in_r²SCAN": {"bader_charge_without_and_with_the_hole_e": [2.5, 2.99], "correction_for_the_hole's_images_already_included_eV": 2.05}}, {"line": "Al 2p3/2", "atom": "Al4", "which_is": "Al bonded to 6 O", "atoms_like_it_with_itself": 7, "bond_lengths_ang": {"O": [1.89, 1.89, 1.89, 1.92, 1.92, 1.93]}, "height_over_the_clean_face's_outermost_heavy_atom_ang": -1.3, "binding_energy_eV": {"r²SCAN": 78.65, "HSE06": 78.53, "PBEsol": 78.45}, "shifts": [{"from": "the substrate's own line", "eV": {"r²SCAN": -0.04, "HSE06": -0.04, "PBEsol": -0.02}, "initial-state_part_in_r²SCAN_eV": -0.21, "final-state_part_in_r²SCAN_eV": 0.17}], "in_r²SCAN": {"bader_charge_without_and_with_the_hole_e": [2.52, 2.98], "correction_for_the_hole's_images_already_included_eV": 2.04}}], "agreement_of_the_functionals": {"shifts_whose_sign_they_agree_on": 3, "shifts_whose_sign_they_disagree_on": 0, "other_shifts_within_0.1_eV_of_zero_in_one_or_more": 1, "their_mean_span": "0.04 eV, or 17% of the shifts' mean size"}, "structure": {"about": "In Å, with z along the outward normal. The atoms with lines are numbered, and the slab's nearest atoms follow.", "cell_ang": [[12.576, 0.0, 0.0], [-6.288, 10.891, 0.0], [0.0, 0.0, 17.0]], "atoms": ["Al1 0.00 0.00 0.00", "O2 0.62 -3.01 -0.14", "Al3 1.80 5.19 -1.01", "Al4 2.69 -6.74 -1.29", "O 1.57 -0.59 -0.14", "O -0.28 1.66 -0.14", "O -1.30 -1.07 -0.14", "Al 0.90 -4.67 0.00", "Al -0.90 -2.59 -1.01", "O 0.68 4.08 -0.14", "O 3.32 4.77 -0.14", "O 1.40 6.71 -0.14", "Al 1.80 -2.07 -1.29", "O 2.47 -5.26 -0.14", "O 1.52 -7.68 -0.14", "O 4.09 -7.29 -0.14", "O 3.88 -5.60 -2.29", "O 1.11 -6.28 -2.29", "O 3.09 -8.34 -2.29", "O 2.08 3.73 -2.29", "O 2.91 6.16 -2.29", "O 0.39 5.66 -2.29", "Al 1.80 5.19 -3.59", "O 0.22 -1.62 -2.29", "O 3.19 -2.62 -0.14", "O -0.61 -4.04 -2.29", "O -2.02 -3.70 -0.14", "O 2.19 -3.67 -2.29"]}, "run_times": ["the ground state of a slab in VASP, in PBEsol and then r²SCAN and then HSE06, with its answer to a field (140 atoms): 1,507 s on 16 vCPUs (Intel Xeon).", "a core hole of a slab in VASP, in PBEsol and then r²SCAN and then HSE06, 6 runs (140 atoms): 763 to 1,615 s each on 16 vCPUs (AMD EPYC)."]}